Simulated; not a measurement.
{"formula": "K2WO2F4", "space_group": "C2/m", "property": "electric field gradients and quadrupole couplings", "method": {"name": "r²SCAN", "program": "dft", "known_error": "In our tests on 74 crystals, 83 quadrupole couplings of various elements lay typically 10% from the measured ones, and within 25% four times in five, though small ones can be far off."}, "notes": ["The gradients are for atoms at rest. Vzz is the tensor's principal value of largest size. A coupling is the size of eQVzz/h, for the isotope's tabulated quadrupole moment Q (Stone, IAEA, INDC(NDS)-0833, 2021).", "Spin–orbit coupling is left out, which can move the gradients at and beside W. In our tests it moved some heavy elements' by next to nothing, and Bi's in Bi₂Se₃ by over half.", "We haven't compared a gradient at W with measurement, so the known error doesn't cover it.", "The remaining notes are on the crystal's structure and ground state.", "The gap in r²SCAN is typically 20 to 30% too narrow, by our tests."], "caution": "Some of these results are doubtful; see the notes after them.", "values": {"sites": {"K": {"Vzz_1e21_V_per_m2": 0.66, "asymmetry": 0.16, "Vzz_axis": "at 73° to its shortest bond (to F)", "isotope": "39K", "quadrupole_coupling_size_MHz": 0.958, "highest_NQR_line_MHz": 0.481}, "W": {"Vzz_1e21_V_per_m2": -102, "asymmetry": 0.06}, "O": {"Vzz_1e21_V_per_m2": -5.78, "asymmetry": 0.01, "isotope": "17O", "quadrupole_coupling_size_MHz": 3.58, "highest_NQR_line_MHz": 1.07}, "F": {"Vzz_1e21_V_per_m2": -7.89, "asymmetry": 0.93}}}, "structure": {"cell": {"a": 10.247, "b": 5.672, "c": 4.674, "beta": 91.28}, "sites": [["K", "4i", 0.3224, 0, 0.6904], ["W", "2a", 0, 0, 0], ["O", "4i", 0.1515, 0, 0.2072], ["F", "8j", 0.07, 0.2439, 0.7629]], "relaxed_in": "r²SCAN", "starting_structure": "a calculated one, made by putting other elements into a structure from the Materials Project or the Crystallography Open Database and relaxing it with the learned potential PET-OMat"}, "ground_state": {"method": "r²SCAN", "program": "dft", "energy_above_hull_meV_per_atom": 119, "magnetic_order": "none"}, "notes_on_the_results": {"notes": ["Where the asymmetry is near 1, Vzz's sign and axis say little.", "The remaining notes are on the crystal's structure and ground state.", "The crystal lies 119 meV per atom above another structure of this formula, one built by analogy with a form of Na₂WO₂F₄, in space group Pbcn."]}, "run_times": {"this_property": ["r²SCAN single point with electric field gradients (9 atoms, 300 k-points): 7 s on 4 vCPUs (AMD EPYC)."]}}